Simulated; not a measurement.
{"formula": "YMg2Sn2", "space_group": "Cmcm", "property": "electric field gradients and quadrupole couplings", "method": {"name": "r²SCAN", "program": "dft", "known_error": "In our tests on 74 crystals, 83 quadrupole couplings of various elements lay typically 10% from the measured ones, and within 25% four times in five, though small ones can be far off."}, "notes": ["The gradients are for atoms at rest. Vzz is the tensor's principal value of largest size. A coupling is the size of eQVzz/h, for the isotope's tabulated quadrupole moment Q (Stone, IAEA, INDC(NDS)-0833, 2021). A site's number counts its element's sites in the structure's order.", "Spin–orbit coupling is left out, which can move the gradients at and beside Sn. In our tests it moved some heavy elements' by next to nothing, and Bi's in Bi₂Se₃ by over half."], "caution": "Some of these results are doubtful; see the notes after them.", "values": {"sites": {"Y": {"Vzz_1e21_V_per_m2": 0.8, "asymmetry": 0.05}, "Mg1": {"Vzz_1e21_V_per_m2": -0.24, "asymmetry": 0.59, "Vzz_axis": "along c", "isotope": "25Mg", "quadrupole_coupling_size_MHz": 1.14, "highest_NQR_line_MHz": 0.324}, "Mg2": {"Vzz_1e21_V_per_m2": -0.21, "asymmetry": 0.73, "Vzz_axis": "along a", "isotope": "25Mg", "quadrupole_coupling_size_MHz": 1.0, "highest_NQR_line_MHz": 0.277}, "Sn1": {"Vzz_1e21_V_per_m2": 25.1, "asymmetry": 0.01}, "Sn2": {"Vzz_1e21_V_per_m2": -15.3, "asymmetry": 0.05}}}, "structure": {"cell": {"a": 4.425, "b": 24.997, "c": 4.422}, "sites": [["Y", "4c", 0, 0.1526, 0.25], ["Mg", "4c", 0, 0.5459, 0.25], ["Mg", "4c", 0, 0.9549, 0.25], ["Sn", "4c", 0, 0.3746, 0.25], ["Sn", "4c", 0, 0.7495, 0.25]], "relaxed_in": "r²SCAN", "starting_structure": "a calculated one from the Alexandria database"}, "ground_state": {"method": "r²SCAN", "program": "dft", "energy_above_hull_meV_per_atom": 81, "magnetic_order": "none"}, "notes_on_the_results": {"notes": ["At Y, Sn1 and Sn2, a coarser mesh of k-points may change the gradient by up to a quarter, or by 0.04 × 10²¹ V/m² where it is small."]}, "run_times": {"this_property": ["r²SCAN single point with electric field gradients, 2 runs (10 atoms): 8 s (800 k-points) and 13 s (1,600 k-points) on 16 vCPUs (AMD EPYC)."]}}